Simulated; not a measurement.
{"formula": "C10H20N4O3", "space_group": "P-1", "property": "effective masses", "method": {"name": "r²SCAN+rVV10 without spin–orbit coupling or phonons, as the bare bands' conductivity masses, averaged over each edge's carriers at 300 K", "program": "The DFT code and BoltzTraP2 26.3.1"}, "notes": ["A carrier's mass is the harmonic mean over directions.", "The distance to the next band is the least at one k-point, among the states within 0.1 eV of the edge.", "A density-of-states mass gives the effective density of states at 300 K, and can lie under the conductivity mass where a band isn't parabolic.", "Values are capped at 50 mₑ. A heavier mass is only rough, and the interpolation's noise can make it far too light.", "Coordinates of k are in the reciprocal axes of the conventional cell.", "The remaining notes are on the crystal's structure and ground state.", "In a crystal of molecules, the gap in r²SCAN+rVV10 was typically 35 to 45% narrower than by G₀W₀ in our tests."], "caution": "Some of these results are doubtful; see the notes after them.", "structure": {"cell": {"a": 8.05, "b": 8.542, "c": 9.317, "alpha": 109.55, "beta": 100.73, "gamma": 95.7}, "sites": [["C", "2i", 0.0272, 0.341, 0.2118], ["C", "2i", 0.0678, 0.0832, 0.7868], ["C", "2i", 0.128, 0.9197, 0.7854], ["C", "2i", 0.193, 0.8397, 0.6393], ["C", "2i", 0.1969, 0.5936, 0.2193], ["C", "2i", 0.2608, 0.9517, 0.9358], ["C", "2i", 0.3442, 0.3656, 0.2608], ["C", "2i", 0.3388, 0.6345, 0.143], ["C", "2i", 0.4033, 0.303, 0.6498], ["C", "2i", 0.475, 0.4092, 0.1757], ["H", "2i", 0.0247, 0.1421, 0.8936], ["H", "2i", 0.0376, 0.9405, 0.3144], ["H", "2i", 0.0744, 0.6093, 0.1579], ["H", "2i", 0.0992, 0.8324, 0.535], ["H", "2i", 0.1744, 0.1705, 0.7833], ["H", "2i", 0.1845, 0.2591, 0.4899], ["H", "2i", 0.2239, 0.6786, 0.3417], ["H", "2i", 0.2191, 0.7138, 0.6274], ["H", "2i", 0.2042, -0.0038, 0.0367], ["H", "2i", 0.1946, 0.4222, 0.6635], ["H", "2i", 0.311, 0.9187, 0.6447], ["H", "2i", 0.3134, 0.8395, 0.9357], ["H", "2i", 0.3012, 0.5626, 0.0172], ["H", "2i", 0.3213, 0.2314, 0.2393], ["H", "2i", 0.3574, 0.7685, 0.1607], ["H", "2i", 0.3651, 0.0503, 0.9471], ["H", "2i", 0.3938, 0.4315, 0.3875], ["H", "2i", 0.3881, 0.9635, 0.4066], ["H", "2i", 0.4296, 0.3432, 0.0491], ["H", "2i", 0.4041, 0.6277, 0.7859], ["O", "2i", 0.0319, 0.1879, 0.2213], ["O", "2i", 0.1035, 0.5962, 0.7994], ["O", "2i", 0.3355, 0.0663, 0.4363], ["N", "2i", 0.1825, 0.4186, 0.2115], ["N", "2i", 0.2574, 0.3492, 0.5888], ["N", "2i", 0.4579, 0.167, 0.5773], ["N", "2i", 0.5018, 0.5903, 0.2026]], "relaxed_in": "r²SCAN+rVV10", "starting_structure": "a measured one from the Crystallography Open Database"}, "values": {"electron_mass_mₑ": 1.3, "electron_masses_by_direction_mₑ": {"at 14° from b": 0.92, "at 16° from the normal to the ab plane": 1.4, "at 14° from the normal to the bc plane": 1.8}, "electron_density_of_states_mass_mₑ": 1.2, "effective_density_of_conduction_states_at_300_K_per_cm3": 3.3e+19, "conduction_bottom_at": "Γ", "distance_to_the_next_conduction_band_eV": 0.27, "hole_mass_mₑ": 8.7, "hole_masses_by_direction_mₑ": {"at 19° from [011]": 4.4, "at 19° from c": 8.9, "normal to the bc plane": "over 50"}, "hole_density_of_states_mass_mₑ": 7.7, "effective_density_of_valence_states_at_300_K_per_cm3": 5.3e+20, "valence_top_at": "zone-boundary point k = (0, 0, 0.5)", "distance_to_the_next_valence_band_eV": 0.09}, "ground_state": {"method": "r²SCAN+rVV10", "program": "dft", "energy_above_hull_meV_per_atom": 177, "magnetic_order": "none"}, "notes_on_the_results": {"notes": ["Holes, whose edge lies at the zone-boundary point k = (0, 0, 0.5): 4.42 mₑ at 19° from [011], 8.87 at 19° from c and 160 normal to the bc plane, with a harmonic mean of 8.69. Their density-of-states mass, with all bands and valleys, is 7.65 mₑ. At the edge's own wavevector, the next band lies 0.32 eV lower. Among the states within 0.1 eV of the edge, that vertical distance falls to about 0.09 eV.", "The remaining notes are on the crystal's structure and ground state.", "Its volume ends 9% smaller than in the measured structure from which it began. The calculation leaves out thermal and zero-point expansion."], "on_the_method": {"known_error": "We have no test on crystals of molecules or on bands as narrow as its holes', whose masses depend strongly on the functional, and whose real carriers often hop as small polarons."}}, "run_times": {"this_property": ["r²SCAN+rVV10 single point with band energies, 5 runs (74 atoms, 18 k-points): from 22 s (bands at 301 k-points) to 1.8 min (bands at 320 k-points) on 16 vCPUs, summing to 4.5 min.", "BoltzTraP2, band interpolation and Boltzmann transport (74 atoms, 5 bands, 493 irreducible k-points): 5 s on 4 vCPUs (AMD EPYC).", "Together these used 73 vCPU-minutes."]}}